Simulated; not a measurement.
{"formula": "CaNiCuP2", "space_group": "I-4m2", "property": "relaxed structure and formation energy", "method": {"name": "r²SCAN", "program": "dft", "known_error": "On compounds other than oxides and halides in our tests, it missed measured formation enthalpies by 0.06 eV per atom and volumes by 1.6% on average. Its competing phases and elements may have used any of our builds. Put on one zero, their energies agreed within 0.13 meV per atom in nine of ten, but about one magnetic run in fifty ended in another state."}, "notes": ["A learned potential took the relaxation's first steps, and DFT finished it. No distortion of lower symmetry was looked for, except any that an order of spins or orbitals brings, so the crystal may be unstable against one.", "The hull is built from a list of measured and predicted phases of these elements, in the same method. Most of those were relaxed by a learned potential and then loosely by DFT, which in a few left the potential's cell as it was.", "In our tests the cohesive energies of 22 transition metals missed by 0.4 eV per atom on average, and a compound carries its elements' errors in proportion.", "The states at the Fermi level are averaged over about 0.1 eV.", "Our list of phases has no other structure of this formula, so none was compared."], "values": {"formation_energy_eV_per_atom": -0.794, "energy_above_hull_meV_per_atom": 8, "cohesive_energy_eV_per_atom": 4.27, "band_gap_eV": 0.0, "states_at_fermi_level_per_eV_per_atom": 0.25, "unenhanced_sommerfeld_coefficient_mJ_per_K2_per_mol_of_atoms": 0.58, "density_g_per_cm3": 5.09, "volume_Å3_per_atom": 14.63, "magnetic_order": "none", "dimensions_of_bonding": 3, "is_polar": false, "nearest_neighbours_Å": {"P–P": 2.28, "Cu–P": 2.32, "Ni–P": 2.32, "Ca–P": 3.0}, "neighbours": {"Ca": "8 P at 3.00 Å [2 more P at 3.60 Å]", "Ni": "4 P at 2.32 Å and 4 Cu at 2.78 Å [NiP₄ tetrahedron, angles 106 to 116°]", "Cu": "4 P at 2.32 Å and 4 Ni at 2.78 Å [CuP₄ tetrahedron, angles 106 to 116°]", "P": "1 P at 2.28 Å, 2 Ni at 2.32 Å, 2 Cu at 2.32 Å and 4 Ca at 3.00 Å"}, "shortest_distances_of_other_pairs_Å": {"Ca–Ni": 3.08, "Ca–Cu": 3.08, "Ca–Ca": 3.93, "Ni–Ni": 3.93, "Cu–Cu": 3.93}, "lowest_mixture_of_other_formulas": [{"formula": "CaNi2P2", "space_group": "I4/mmm", "share_of_atoms": 0.375, "formation_energy_eV_per_atom": -0.927, "structure_is_from": "the Materials Project"}, {"formula": "CaCuP", "space_group": "P6_3/mmc", "share_of_atoms": 0.3, "formation_energy_eV_per_atom": -0.997, "structure_is_from": "the Materials Project"}, {"formula": "CaCu4P2", "space_group": "P4_2/mnm", "share_of_atoms": 0.175, "formation_energy_eV_per_atom": -0.514, "structure_is_from": "the Materials Project"}, {"formula": "NiP2", "space_group": "Pnnm", "share_of_atoms": 0.15, "formation_energy_eV_per_atom": -0.436, "structure_is_by_analogy": true}], "energy_above_that_mixture_meV_per_atom": 8}, "structure": {"cell": {"a": 3.927, "c": 9.487}, "sites": [["Ca", "2a", 0, 0, 0], ["Ni", "2c", 0, 0.5, 0.25], ["Cu", "2d", 0, 0.5, 0.75], ["P", "4e", 0, 0, 0.3798]], "relaxed_in": "r²SCAN", "before_relaxation": {"source": "a calculated one from the Alexandria database", "space_group": "I-4m2", "cell": {"a": 3.958, "c": 9.53}, "sites": [["Ca", "2a", 0, 0, 0], ["Ni", "2c", 0, 0.5, 0.25], ["Cu", "2d", 0, 0.5, 0.75], ["P", "4e", 0, 0, 0.38]]}}, "notes_on_the_results": {"notes": ["Through its 8 P, Ca shares faces with 4 Ca, edges with 4 Ca, 4 Ni and 4 Cu, and corners with 8 Ni and 8 Cu. Through its 4 P, Ni shares edges with 4 Ca and 4 Cu, and corners with 8 Ca and 4 Ni (Ni–P–Ni 116°). Through its 4 P, Cu shares edges with 4 Ca and 4 Ni, and corners with 8 Ca and 4 Cu (Cu–P–Cu 116°).", "The formation energy is relative to fcc Ca, ferromagnetic fcc Ni, fcc Cu and black P (measured enthalpies usually start from red P or else from white P, which lies higher).", "The NiP₂ in the mixture lies 20 meV per atom below a measured form, which is in space group C2/c (COD 1526196).", "No lower state came from starting with parallel spins."]}, "run_times": {"relaxation_and_ground_state": ["The learned potential PET-OMat, first guess at the structure, which DFT may not use (5 atoms): 8 s on 4 vCPUs (AMD EPYC).", "r²SCAN single point, 5 runs (5 atoms): from 8 s (512 k-points, light settings) to 12 s (1,200 k-points) on 4 vCPUs (AMD EPYC), summing to 52 s.", "r²SCAN relaxation, 2 runs (5 atoms, 4 steps): 12 s (512 k-points) and 16 s (1,200 k-points) on 4 vCPUs (AMD EPYC).", "r²SCAN single point with band energies (5 atoms, 600 k-points, bands at 284 k-points): 24 s on 4 vCPUs (AMD EPYC).", "Together these used 7.5 vCPU-minutes."]}}